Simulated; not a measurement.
{"formula": "ScNbSb", "space_group": "Pnma", "property": "electric field gradients and quadrupole couplings", "method": {"name": "r²SCAN", "program": "dft", "known_error": "In our tests on 74 crystals, 83 quadrupole couplings of various elements lay typically 10% from the measured ones, and within 25% four times in five, though small ones can be far off."}, "notes": ["The gradients are for atoms at rest. Vzz is the tensor's principal value of largest size. A coupling is the size of eQVzz/h, for the isotope's tabulated quadrupole moment Q (Stone, IAEA, INDC(NDS)-0833, 2021).", "Spin–orbit coupling is left out, which can move the gradients at and beside Sb. In our tests it moved some heavy elements' by next to nothing, and Bi's in Bi₂Se₃ by over half."], "caution": "Some of these results are doubtful; see the notes after them.", "values": {"sites": {"Sc": {"Vzz_1e21_V_per_m2": 1.36, "asymmetry": 0.66, "isotope": "45Sc", "quadrupole_coupling_size_MHz": 7.23, "highest_NQR_line_MHz": 1.48}, "Nb": {"Vzz_1e21_V_per_m2": -4.83, "asymmetry": 0.44, "isotope": "93Nb", "quadrupole_coupling_size_MHz": 37.4, "highest_NQR_line_MHz": 6.13}, "Sb": {"Vzz_1e21_V_per_m2": 5.14, "asymmetry": 0.58, "Vzz_axis": "at 88° to its shortest bond (to Nb)", "isotope": "121Sb", "quadrupole_coupling_size_MHz": 67.5, "highest_NQR_line_MHz": 19.1}}}, "structure": {"cell": {"a": 7.421, "b": 3.828, "c": 8.95}, "sites": [["Sc", "4c", 0.0589, 0.25, 0.1636], ["Nb", "4c", 0.1198, 0.25, 0.5555], ["Sb", "4c", 0.2412, 0.25, 0.8577]], "relaxed_in": "r²SCAN", "starting_structure": "a calculated one from the Alexandria database"}, "ground_state": {"method": "r²SCAN", "program": "dft", "energy_above_hull_meV_per_atom": 71, "magnetic_order": "none"}, "notes_on_the_results": {"notes": ["By Löwdin's projections, Sb's p orbital along the axis of Vzz holds 1.28 electrons, and the two across it 1.26 each on average. These counts move charge from anions to cations, so they compare only between sites with like neighbours, and to about 0.03 electron. In our tests an imbalance of under 0.2 electron followed the gradient poorly.", "At Sc and Nb, a coarser mesh of k-points may change the gradient by up to a quarter, or by 0.04 × 10²¹ V/m² where it is small."]}, "run_times": {"this_property": ["r²SCAN single point with electric field gradients, 2 runs (12 atoms): 10 s (360 k-points) and 13 s (720 k-points) on 16 vCPUs (AMD EPYC).", "r²SCAN single point (12 atoms, 360 k-points): 19 s on 16 vCPUs (Intel Xeon).", "Together these used 11 vCPU-minutes."]}}